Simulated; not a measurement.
{"material": "amorphous In₅₂Ga₃₄W₁₄ oxide", "family": "amorphous oxide semiconductors", "design": {"base": "In", "second": "Ga", "second_percent": 34, "third": "W", "third_percent": 14, "fourth": null, "fourth_percent": 0}, "nominal_atomic_percent": {"Ga": 12.55, "In": 19.19, "O": 63.1, "W": 5.17}, "method": "One cell of this glass, which learned potentials quenched from the melt and DFT then relaxed. One cell's values scatter about the glass's. Springs kept the hot anions from pairing. So fast a quench leaves more disorder than a real glass has, and the composition may really crystallise or unmix. VASP then calculated the cells in r²SCAN+rVV10 at one k-point, without spin. A cell counts as relaxed if no force is over 0.15 eV/Å. A learned potential proposes how the ions follow a strain or a field, and directions in which it slides are pinned. That can leave one cell's modulus a fifth too high. The moduli are Voigt's averages, an upper bound. Neighbours are counted within 1.32 times the cation's usual distance to its three nearest anions, and their means are over the cations. The mean bond length averages each kind of bond's median. The formation energy is from the elements' crystals and molecules, whose runs had their own cutoff and k-meshes, with no correction. The electrons' responses are plain r²SCAN's. ε∞ is from our DFT code, by perturbation theory on a 3×3×3 mesh, with the cells as VASP had relaxed them. The ions' part of κ is VASP's, with Born charges from a finite field at one k-point. The spectrum is VASP's, of independent electrons on a 3×3×3 mesh, with the empty bands raised by HSE06's shift. Tauc's line is fitted where α is 30,000 to 200,000 per cm, and no gap is given where it ends well below the cells' lowest transitions. The index is at 633 nm, from our DFT code's ε∞, with that spectrum's dispersion.", "check_against_measurements": {"summary": "Against measurements on dense films and bulk glasses of oxides and oxynitrides, this method's mean error, and its root-mean-square error in a change, were: density 1% low and 5% (45 cases); Young's modulus 18% low and 21% (29 cases); index 1% high and 3% (34 cases); dielectric constant κ 3% low and 37% (76 cases); Tauc gap 13% low and 23% (31 cases, and 1 with no value). Over amorphous materials of all sorts, they were 1% high and 2% for 50 bond lengths, and 1% high and 13% for 53 coordination numbers. No formation energy or thermal conductivity was compared. Those cases had ε∞ from VASP's finite field at one k-point, so the index and κ with our DFT code's ε∞ haven't been compared with measurements.", "properties": {"density": {"bar": "met", "least_change_taken_as_resolved": "12%"}, "Young's modulus": {"bar": "missed, with an error in a change of 21% (23% among films), against a bar of 11% and 64% for predicting no change", "least_change_taken_as_resolved": "26%"}, "refractive index": {"bar": "missed, with an error in a change of 4.1% among films, against a bar of 3.5% and 19% for predicting no change", "least_change_taken_as_resolved": "7%"}, "dielectric constant κ": {"bar": "missed, with an error in a change of 37% (45% among films), against a bar of 15% and 90% for predicting no change", "least_change_taken_as_resolved": "57%"}, "mean bond length": {"bar": "missed, with an error in a change of 2.7% among films, against a bar of 2% and 22% for predicting no change", "least_change_taken_as_resolved": "4%"}, "mean coordination number": {"bar": "missed, with an error in a change of 13% (15% among films), against a bar of 10% and 69% for predicting no change", "least_change_taken_as_resolved": "17%"}}}, "atoms_in_the_cell": {"Ga": 13, "In": 19, "O": 63, "W": 5}, "density_g_per_cm3": 6.204, "youngs_modulus_gpa": 89.48, "mean_coordination": 5.054, "mean_bond_length_angstrom": 2.02, "formation_energy_ev_per_atom": -1.94, "static_dielectric_constant": 12.507, "refractive_index": 2.033, "tauc_gap_ev": 3.295, "bulk_modulus_gpa": 70.691, "shear_modulus_gpa": 34.708, "electronic_dielectric_constant": 3.955, "hse06_gap_between_levels_at_gamma_ev": 3.139, "failures": [], "structure_from_the_learned_potential": {"cubic_cell_side_angstrom": 11.123, "positions_angstrom": {"Ga": [[2.039, 1.92, 0.888], [3.279, 3.686, 7.44], [0.922, 6.756, 0.786], [11.116, 2.99, 10.142], [8.003, 9.614, 9.092], [10.156, 7.08, 3.156], [10.744, 4.427, 5.047], [0.284, 5.269, 8.202], [9.103, 7.327, 8.213], [4.166, 0.519, 2.435], [5.512, 5.768, 1.037], [0.703, 8.553, 7.437], [5.658, 7.301, 9.628]], "In": [[4.081, 8.814, 1.283], [1.143, 9.934, 2.152], [5.213, 2.847, 10.755], [4.025, 7.851, 6.356], [5.072, 10.623, 9.481], [10.35, 2.071, 6.982], [4.913, 3.228, 4.755], [8.172, 1.578, 10.656], [6.237, 5.529, 6.711], [8.255, 4.166, 8.856], [6.504, 7.032, 3.698], [2.374, 8.331, 9.818], [6.976, 9.586, 6.018], [6.743, 1.68, 7.676], [8.418, 7.39, 0.648], [11.039, 0.008, 9.978], [10.363, 1.71, 2.494], [1.704, 1.882, 4.498], [2.946, 4.977, 10.142]], "O": [[6.354, 9.016, 9.798], [5.499, 10.503, 1.775], [7.281, 3.466, 10.573], [8.955, 10.852, 10.048], [3.119, 10.124, 2.656], [1.36, 6.393, 10.185], [0.296, 1.701, 8.783], [10.149, 1.935, 0.224], [10.333, 6.744, 1.297], [1.641, 3.31, 10.868], [1.094, 0.258, 0.583], [2.036, 4.843, 8.17], [1.228, 2.379, 2.476], [1.889, 5.853, 2.088], [6.724, 4.818, 2.112], [2.167, 0.003, 5.622], [2.711, 2.237, 6.46], [0.143, 6.01, 4.148], [8.897, 4.69, 4.697], [6.035, 7.741, 5.547], [3.859, 1.606, 0.928], [3.528, 0.191, 8.19], [6.737, 10.725, 7.777], [6.831, 2.63, 4.02], [1.816, 8.377, 0.896], [4.572, 9.931, 6.072], [9.078, 0.106, 3.127], [0.649, 9.429, 9.07], [4.054, 7.061, 10.56], [6.73, 6.43, 10.907], [8.342, 6.833, 2.813], [6.395, 5.157, 4.627], [8.478, 8.871, 7.451], [7.922, 6.002, 7.98], [9.031, 3.3, 2.456], [10.84, 6.971, 7.706], [6.659, 10.589, 4.119], [10.291, 4.525, 9.544], [0.349, 0.107, 3.67], [2.47, 8.129, 7.662], [5.14, 6.877, 7.924], [9.772, 0.259, 5.945], [10.599, 4.213, 6.892], [2.96, 6.985, 4.714], [1.672, 4.216, 4.835], [8.722, 9.107, 4.758], [3.63, 9.797, 10.619], [6.11, 1.229, 9.765], [5.205, 1.531, 6.213], [3.846, 4.634, 3.432], [8.724, 2.087, 8.371], [4.331, 4.576, 6.229], [5.158, 7.246, 2.139], [7.839, 9.237, 1.594], [4.136, 3.533, 9.078], [4.342, 4.501, 0.539], [8.984, 8.072, 9.907], [3.819, 1.575, 3.922], [6.826, 3.671, 7.374], [7.368, 1.107, 1.446], [10.802, 2.517, 4.861], [0.17, 9.179, 5.831], [10.785, 8.833, 3.19]], "W": [[7.737, 4.058, 3.434], [2.377, 5.539, 3.806], [7.347, 10.721, 2.445], [10.202, 10.123, 4.727], [3.695, 0.407, 6.435]]}}, "structure_relaxed_by_dft": {"cubic_cell_side_angstrom": 11.031, "positions_angstrom": {"Ga": [[2.041, 1.933, 0.898], [3.337, 3.661, 7.339], [0.907, 6.626, 0.694], [11.026, 2.986, 10.081], [7.94, 9.563, 9.042], [10.093, 6.914, 3.077], [10.678, 4.409, 5.092], [0.352, 5.291, 8.227], [9.056, 7.32, 8.112], [4.095, 0.418, 2.441], [5.465, 5.672, 1.131], [0.683, 8.527, 7.275], [5.622, 7.179, 9.517]], "In": [[3.988, 8.637, 1.236], [1.079, 9.819, 2.093], [5.192, 2.841, 10.751], [4.008, 7.771, 6.257], [5.026, 10.531, 9.452], [10.22, 2.027, 6.946], [4.931, 3.11, 4.668], [8.108, 1.601, 10.6], [6.261, 5.535, 6.558], [8.233, 4.194, 8.764], [6.628, 7.293, 3.646], [2.319, 8.296, 9.662], [6.912, 9.619, 6.011], [6.629, 1.755, 7.695], [8.347, 7.242, 0.598], [10.938, 0.005, 9.915], [10.253, 1.767, 2.509], [1.661, 1.849, 4.501], [2.983, 4.962, 9.993]], "O": [[6.298, 8.903, 9.725], [5.428, 10.314, 1.744], [7.225, 3.479, 10.453], [8.869, 10.75, 10.088], [3.047, 9.932, 2.654], [1.301, 6.319, 9.966], [0.298, 1.685, 8.724], [10.067, 1.95, 0.285], [10.238, 6.577, 1.22], [1.661, 3.321, 10.769], [1.111, 0.268, 0.575], [2.107, 4.845, 8.031], [1.235, 2.382, 2.496], [1.937, 5.801, 2.002], [6.611, 4.556, 2.032], [2.046, 11.005, 5.672], [2.667, 2.205, 6.427], [0.232, 5.917, 4.068], [8.866, 4.809, 4.806], [6.037, 7.763, 5.533], [3.854, 1.576, 0.975], [3.466, 0.157, 8.173], [6.673, 10.685, 7.787], [6.923, 2.733, 4.109], [1.72, 8.29, 0.798], [4.529, 9.859, 6.01], [8.99, 0.089, 3.036], [0.601, 9.386, 8.915], [3.976, 7.014, 10.443], [6.641, 6.322, 10.836], [8.291, 6.47, 2.759], [6.408, 5.346, 4.473], [8.477, 8.898, 7.368], [7.777, 6.065, 7.997], [9.108, 3.477, 2.513], [10.762, 6.923, 7.553], [6.531, 10.666, 4.114], [10.203, 4.546, 9.541], [0.31, 0.067, 3.641], [2.449, 8.11, 7.528], [5.047, 6.756, 7.829], [9.56, 0.22, 5.837], [10.54, 4.166, 6.941], [2.973, 6.876, 4.627], [1.67, 4.142, 4.838], [8.485, 8.977, 4.576], [3.554, 9.728, 10.546], [6.051, 1.222, 9.762], [5.138, 1.531, 6.232], [3.819, 4.466, 3.365], [8.648, 2.052, 8.372], [4.397, 4.507, 6.103], [5.138, 7.186, 2.178], [7.681, 8.972, 1.79], [4.209, 3.482, 8.975], [4.248, 4.473, 0.545], [8.961, 8.026, 9.834], [3.783, 1.437, 3.962], [6.929, 3.684, 7.185], [7.24, 1.089, 1.456], [10.664, 2.479, 4.861], [0.084, 9.051, 5.657], [10.575, 8.72, 3.053]], "W": [[7.737, 4.207, 3.448], [2.372, 5.43, 3.735], [7.225, 10.605, 2.446], [10.008, 10.018, 4.596], [3.613, 0.393, 6.419]]}}, "run_times": ["r²SCAN response to a field in our DFT code, 4 runs (100 atoms): 30 to 33 s each on one H100."]}